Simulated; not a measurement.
{"formula": "Ba3CaSb2O9", "space_group": "C2/c", "property": "Bader charges", "method": {"name": "r²SCAN, with Bader's analysis of the density", "program": "our DFT code", "known_error": "In our tests on over 100 crystals, our DFT code's and VASP's mean charges of an element differed by 0.01 e in the median, and by about 0.3 e at most, in perchlorates, where our DFT code's match a calculation with all the electrons."}, "notes": ["A Bader charge is not an oxidation state: in a salt it's usually smaller, and in an alloy it also counts how the atoms share the space.", "Our own script averages the atoms' charges, and gives any maximum of the density on a bond between two like atoms of a non-metal or metalloid to those atoms.", "The values leave out spin–orbit coupling.", "The remaining notes are on the crystal's structure and ground state.", "The gap in r²SCAN is typically 20 to 30% too narrow, by our tests."], "structure": {"cell": {"a": 6.023, "b": 10.402, "c": 14.898, "beta": 92.04}, "sites": [["Ba", "4e", 0, 0.0066, 0.25], ["Ba", "8f", 0.0094, 0.3331, 0.5917], ["Ca", "4a", 0, 0, 0], ["Sb", "8f", 0.0201, 0.3339, 0.1544], ["O", "4e", 0, 0.4803, 0.25], ["O", "8f", 0.0448, 0.1729, 0.0914], ["O", "8f", 0.1939, 0.4111, 0.4285], ["O", "8f", 0.2165, 0.2624, 0.2632], ["O", "8f", 0.2217, 0.0888, 0.8964]], "relaxed_in": "r²SCAN", "starting_structure": "a measured one from the Crystallography Open Database"}, "values": {"mean_charges_e": {"Ba": 1.62, "Ca": 1.59, "Sb": 2.97, "O": -1.38}, "mean_basin_volumes_Å3": {"Ba": 23.9, "Ca": 10.9, "Sb": 9.0, "O": 14.7}}, "ground_state": {"method": "r²SCAN", "program": "our DFT code", "energy_above_hull_meV_per_atom": 0, "magnetic_order": "none"}, "run_times": {"this_property": ["Our DFT code, r²SCAN single point with Bader charges (30 atoms, 96 k-points): 20 s on 16 vCPUs (AMD EPYC)."]}}